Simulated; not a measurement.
{"material": "amorphous SiO₂/largely crystalline HfO₂ with an oxide layer of 50% Ce and 50% Dy", "family": "dipole layers between amorphous silica and largely crystalline hafnia", "design": {"dopant": "Ce", "codopant": "Dy", "share": 50}, "added_cations_1e14_per_cm2": {"Ce": 3.63, "Dy": 3.63}, "method": "Learned potentials made this structure. NEP89 quenched the two films, and PET-MAD relaxed them, and then, with every mass set to 25 u, melted the middle of the stack at 5000 K, held it at 3200 K for 4.5 ps, cooled it to 1400 K in 9 ps and then to 100 K, and relaxed it. r²SCAN in our DFT code at 500 eV (PAW, Γ point, dipole correction) then relaxed it for up to 12 steps, towards 0.12 eV/Å. Atoms tagged 0 stayed where the potentials put them, and those tagged 2 moved as one body. The undoped stacks' and crystalline oxides' values were calculated beforehand in our DFT code, with the same PAW files. A threshold shift is the vacuum step of a blank, which is the same stack with a layer of HfO₂, less this stack's. The learned potential is poor for open 4f shells, so it melted Y in place of Dy, and only the DFT relaxation tells the two apart. There Dy is trivalent, with its 4f electrons held in the core, so their levels are left out of the gap.", "check_against_measurements": "This method missed its check: for six elements, differences between mean shifts were 0.32 V off, where 0.25 was allowed and predicting no change gives 0.44. That supports a large change's direction, and not its size. The other quantities are unchecked. No measured shift was compared for Ce. Measured with Dy alone, in other stacks: about −0.25 V from a 1 nm cap, of which an unknown share reached the interface (Van Elshocht et al., Journal of Vacuum Science and Technology B 27, 209, 2009).", "limits": "There is no silicon channel, gate metal or fixed charge, and the layer was put at the interface by hand. The potentials have no explicit long-range electrostatics. PET-MAD's energies favour large dipoles more than r²SCAN's do, so it probably exaggerates differences between layers. The slab's free faces can set its gap. The melt's height is fixed by an assumed volume for each oxide, which the added thickness mostly repeats.", "note": "This is one small glass. Its step scatters from glass to glass by 0.6 to 1.2 V, depending on the layer, so only the mean of many is a prediction. A state's shares are as our DFT code divides it among the atoms, and another division would give other shares.", "caution": "Some of these results are doubtful; see the notes after them.", "zero_of_the_shifts": "The blank only adds HfO₂ to HfO₂, which should shift nothing, yet its vacuum step lies 0.26 ± 0.05 V from that of the stack with no layer, for an unknown cause. So the zero of these shifts is unsure by about that much, and those from the blank were mostly more negative than the measured ones.", "threshold_shift_of_all_cells_V": {"mean": -0.493, "standard_error": 0.064, "cells": 121, "mean_from_the_stack_with_no_layer": -0.224}, "r2SCAN": {"vacuum_step_hafnia_less_silica_eV": -2.422, "slab_gap_eV": 1.373, "highest_filled_state_shares": {"O": 0.93, "Si": 0.01, "Hf": 0.02, "Ce": 0.02, "Dy": 0.02}, "lowest_empty_state_shares": {"O": 0.03, "Si": 0.0, "Hf": 0.0, "Ce": 0.97, "Dy": 0.0}, "threshold_shift_V": 0.478, "largest_force_left_eV_per_angstrom": 0.083, "dopants": {"Ce": {"effective_coordination_number": 5.64, "oxygen_bond_angstrom": 2.272, "share_of_its_oxygens_on_Si": 0.17, "share_of_its_oxygens_on_Hf": 0.87}, "Dy": {"effective_coordination_number": 4.99, "oxygen_bond_angstrom": 2.242, "share_of_its_oxygens_on_Si": 0.42, "share_of_its_oxygens_on_Hf": 0.53}}, "Si_O_Si_bridges": 43, "oxygens_on_one_Si": 10, "O_O_bonds": 0}, "structure_from_the_learned_potentials": {"cell_angstrom": [10.5, 10.5, 30.0], "elements": "O O O O O Si Si O Si Si Si Si O O O O O O Si O O O Si O Si Si O Si Si O O O O O O Si O O O O Si O O O O Si Si Si O O O Si Si Si O O O O O O O Si O O O Si O O Si Si O O Hf Hf O Hf Hf O Hf O O O O O Hf O O O O Hf O O Hf Hf Hf Hf Hf O Hf O O Hf Hf O O O O O O O O Hf O O Hf O Hf O O O O O Hf O O Hf O O O O O Hf O O O O Hf O Hf O O O Hf O Ce Dy O O Dy Ce Ce O O O O O O O O O Dy O O Ce O Dy", "tags": "1110001010101101001111000100110001011100111010110101001111011100011100002121211222111211111221211111222121112222222222212111111221222111211212221111111111111111111111", "positions_angstrom": [[7.844, 0.604, 10.375], [1.045, 7.968, 9.488], [8.124, 0.15, 18.223], [3.056, 2.138, 5.507], [9.836, 2.84, 7.8], [6.588, 8.017, 8.757], [9.315, 8.242, 11.675], [6.633, 6.939, 7.553], [2.618, 8.267, 9.485], [5.746, 5.693, 7.065], [5.919, 3.103, 11.401], [9.728, 3.36, 6.246], [7.773, 8.62, 12.023], [0.148, 0.736, 18.485], [7.892, 8.933, 8.602], [9.752, 1.435, 12.115], [4.562, 0.267, 6.675], [6.863, 2.815, 7.74], [5.832, 6.248, 11.333], [2.075, 1.859, 11.85], [7.425, 2.733, 11.775], [6.432, 7.152, 10.126], [1.737, 2.535, 6.341], [1.404, 1.349, 7.417], [3.181, 6.99, 6.92], [0.432, 6.577, 10.026], [0.522, 5.616, 8.749], [4.098, 9.515, 7.541], [9.356, 0.832, 17.443], [3.863, 6.754, 16.577], [2.936, 9.624, 8.693], [5.341, 8.984, 8.43], [10.031, 4.957, 6.371], [9.696, 9.412, 10.589], [1.696, 6.51, 6.519], [0.52, 2.192, 11.443], [3.008, 8.663, 11.004], [3.151, 7.743, 13.622], [3.284, 7.019, 8.555], [5.412, 4.876, 8.426], [6.609, 8.214, 13.052], [0.504, 1.843, 9.88], [5.941, 4.68, 11.214], [1.871, 3.975, 7.109], [4.773, 2.483, 12.416], [6.883, 3.196, 6.145], [1.299, 4.947, 12.371], [3.159, 2.667, 12.754], [3.531, 8.483, 6.418], [0.326, 3.758, 11.858], [0.426, 2.668, 5.385], [3.822, 8.015, 12.226], [5.512, 3.273, 8.54], [0.095, 1.511, 8.373], [9.506, 6.868, 10.743], [6.493, 6.616, 12.786], [1.438, 5.992, 11.158], [0.99, 5.638, 13.783], [6.562, 4.777, 6.016], [7.364, 0.584, 13.071], [8.938, 2.34, 17.128], [8.709, 10.061, 9.47], [9.449, 0.382, 8.275], [4.343, 6.039, 6.34], [8.344, 2.953, 5.538], [8.137, 1.259, 11.859], [5.454, 2.565, 9.964], [4.282, 6.604, 11.534], [0.892, 5.282, 7.211], [4.426, 1.811, 6.298], [4.299, 2.592, 7.721], [5.72, 2.302, 5.45], [7.446, 1.793, 24.185], [0.386, 5.248, 20.202], [2.193, 0.65, 24.604], [0.357, 8.541, 20.402], [3.945, 1.8, 24.184], [3.906, 8.179, 19.59], [1.238, 10.171, 16.939], [2.19, 5.903, 24.612], [0.442, 3.053, 22.606], [9.193, 8.343, 24.554], [4.887, 1.563, 15.847], [9.849, 10.395, 16.237], [3.896, 3.421, 20.048], [5.697, 0.649, 24.608], [6.872, 4.16, 17.231], [4.326, 3.213, 18.001], [3.188, 1.579, 20.038], [7.544, 7.048, 20.632], [4.0, 5.487, 19.105], [0.44, 5.578, 22.798], [3.94, 7.053, 24.182], [4.018, 10.21, 19.603], [9.193, 9.711, 23.075], [5.088, 5.181, 17.293], [7.407, 0.07, 20.116], [5.696, 6.703, 21.196], [8.293, 5.72, 17.408], [9.261, 9.76, 20.949], [9.19, 5.901, 24.615], [0.442, 1.796, 24.185], [5.694, 9.714, 23.079], [9.321, 4.296, 21.074], [5.692, 5.905, 24.611], [1.686, 6.91, 20.215], [9.602, 6.916, 20.67], [2.416, 4.582, 20.976], [7.445, 0.328, 22.787], [5.692, 3.092, 24.559], [9.194, 3.088, 24.567], [2.192, 9.717, 23.076], [2.189, 8.344, 24.548], [0.442, 8.304, 22.595], [7.443, 7.05, 24.184], [0.442, 0.331, 22.789], [9.192, 4.46, 23.092], [7.452, 3.051, 22.606], [5.689, 8.346, 24.554], [10.211, 5.49, 18.358], [3.943, 8.305, 22.596], [5.647, 10.046, 20.989], [3.275, 2.772, 16.101], [0.633, 8.707, 18.455], [7.597, 5.347, 19.49], [7.528, 3.475, 20.47], [0.783, 3.346, 19.332], [7.447, 8.3, 22.598], [3.942, 5.578, 22.799], [6.442, 6.719, 17.297], [3.946, 0.331, 22.792], [5.693, 4.466, 23.09], [2.194, 3.091, 24.559], [5.601, 10.406, 18.373], [1.406, 8.249, 16.03], [6.603, 8.641, 14.594], [0.441, 7.052, 24.181], [9.433, 5.128, 15.904], [3.827, 6.625, 20.785], [9.191, 0.645, 24.605], [8.812, 1.764, 20.481], [7.444, 5.577, 22.798], [2.19, 4.464, 23.088], [3.944, 3.053, 22.602], [0.492, 1.609, 20.493], [10.258, 7.144, 14.964], [1.918, 9.818, 20.902], [2.981, 9.799, 17.862], [5.702, 0.27, 14.234], [7.062, 8.836, 16.985], [2.448, 7.489, 17.901], [2.077, 4.471, 16.236], [8.757, 7.598, 16.631], [10.055, 8.101, 13.072], [4.572, 4.414, 15.515], [2.813, 4.281, 12.659], [2.965, 2.141, 14.224], [1.683, 1.671, 16.613], [5.196, 8.956, 12.505], [5.601, 4.018, 20.976], [3.109, 5.848, 14.69], [7.006, 0.272, 15.964], [6.518, 1.985, 19.575], [6.403, 1.877, 17.314], [7.386, 8.528, 19.406], [0.253, 3.683, 17.04]]}, "structure_after_r2SCAN": {"cell_angstrom": [10.5, 10.5, 30.0], "elements": "O O O O O Si Si O Si Si Si Si O O O O O O Si O O O Si O Si Si O Si Si O O O O O O Si O O O O Si O O O O Si Si Si O O O Si Si Si O O O O O O O Si O O O Si O O Si Si O O Hf Hf O Hf Hf O Hf O O O O O Hf O O O O Hf O O Hf Hf Hf Hf Hf O Hf O O Hf Hf O O O O O O O O Hf O O Hf O Hf O O O O O Hf O O Hf O O O O O Hf O O O O Hf O Hf O O O Hf O Ce Dy O O Dy Ce Ce O O O O O O O O O Dy O O Ce O Dy", "tags": "1110001010101101001111000100110001011100111010110101001111011100011100002121211222111211111221211111222121112222222222212111111221222111211212221111111111111111111111", "positions_angstrom": [[7.881, 0.561, 10.395], [1.109, 7.949, 9.592], [8.452, 0.037, 18.188], [3.056, 2.138, 5.507], [9.836, 2.84, 7.8], [6.588, 8.017, 8.757], [9.446, 8.218, 11.694], [6.633, 6.939, 7.553], [2.672, 8.266, 9.505], [5.746, 5.693, 7.065], [6.003, 3.058, 11.375], [9.728, 3.36, 6.246], [7.915, 8.545, 12.114], [0.453, 0.654, 18.491], [7.892, 8.933, 8.602], [9.838, 1.385, 12.108], [4.562, 0.267, 6.675], [6.863, 2.815, 7.74], [5.896, 6.201, 11.332], [2.156, 1.777, 11.866], [7.514, 2.705, 11.751], [6.444, 7.163, 10.144], [1.737, 2.535, 6.341], [1.404, 1.349, 7.417], [3.181, 6.99, 6.92], [0.509, 6.53, 10.059], [0.522, 5.616, 8.749], [4.098, 9.515, 7.541], [9.676, 0.748, 17.429], [4.17, 6.673, 16.527], [2.936, 9.624, 8.693], [5.341, 8.984, 8.43], [10.031, 4.957, 6.371], [9.736, 9.377, 10.571], [1.696, 6.51, 6.519], [0.607, 2.146, 11.447], [3.16, 8.64, 11.005], [3.275, 7.744, 13.664], [3.284, 7.019, 8.555], [5.412, 4.876, 8.426], [6.722, 8.116, 13.081], [0.546, 1.857, 9.873], [6.017, 4.639, 11.188], [1.871, 3.975, 7.109], [4.881, 2.405, 12.393], [6.883, 3.196, 6.145], [1.443, 4.881, 12.38], [3.274, 2.578, 12.737], [3.531, 8.483, 6.418], [0.438, 3.696, 11.93], [0.426, 2.668, 5.385], [3.928, 7.988, 12.251], [5.512, 3.273, 8.54], [0.095, 1.511, 8.373], [9.597, 6.82, 10.803], [6.586, 6.529, 12.79], [1.543, 5.9, 11.144], [1.218, 5.606, 13.795], [6.562, 4.777, 6.016], [7.494, 0.55, 13.079], [9.247, 2.262, 17.148], [8.736, 10.033, 9.467], [9.449, 0.382, 8.275], [4.343, 6.039, 6.34], [8.344, 2.953, 5.538], [8.226, 1.235, 11.851], [5.494, 2.537, 9.951], [4.351, 6.537, 11.618], [0.892, 5.282, 7.211], [4.426, 1.811, 6.298], [4.299, 2.592, 7.721], [5.72, 2.302, 5.45], [7.789, 1.682, 24.176], [0.717, 5.152, 20.198], [2.536, 0.539, 24.596], [0.698, 8.432, 20.407], [4.288, 1.689, 24.176], [4.231, 8.094, 19.594], [1.564, 10.102, 16.952], [2.533, 5.793, 24.604], [0.786, 2.942, 22.597], [9.536, 8.232, 24.545], [5.174, 1.514, 15.832], [10.198, 10.355, 16.204], [4.232, 3.342, 20.01], [6.041, 0.539, 24.599], [7.19, 4.096, 17.171], [4.66, 3.148, 17.968], [3.526, 1.493, 20.006], [7.88, 6.947, 20.63], [4.332, 5.407, 19.087], [0.784, 5.468, 22.789], [4.284, 6.943, 24.174], [4.358, 10.118, 19.598], [9.537, 9.6, 23.067], [5.394, 5.105, 17.243], [7.756, -0.034, 20.088], [6.041, 6.59, 21.216], [8.609, 5.67, 17.391], [9.606, 9.654, 20.937], [9.534, 5.791, 24.607], [0.786, 1.685, 24.177], [6.038, 9.604, 23.071], [9.669, 4.175, 21.063], [6.036, 5.795, 24.603], [2.016, 6.806, 20.189], [9.938, 6.81, 20.694], [2.751, 4.465, 20.969], [7.789, 0.217, 22.779], [6.036, 2.981, 24.551], [9.537, 2.977, 24.559], [2.535, 9.606, 23.067], [2.533, 8.234, 24.54], [0.785, 8.194, 22.587], [7.787, 6.94, 24.176], [0.785, 0.221, 22.781], [9.536, 4.35, 23.084], [7.796, 2.94, 22.598], [6.032, 8.235, 24.546], [10.524, 5.403, 18.363], [4.287, 8.195, 22.588], [5.988, 9.972, 20.973], [3.572, 2.712, 16.08], [0.982, 8.65, 18.468], [7.933, 5.247, 19.489], [7.861, 3.375, 20.458], [1.137, 3.255, 19.308], [7.791, 8.189, 22.589], [4.285, 5.467, 22.791], [6.733, 6.634, 17.33], [4.29, 0.221, 22.783], [6.036, 4.355, 23.081], [2.538, 2.98, 24.551], [5.924, 10.314, 18.358], [1.7, 8.179, 16.05], [6.7, 8.533, 14.629], [0.784, 6.942, 24.173], [9.756, 5.08, 15.906], [4.179, 6.536, 20.778], [9.535, 0.534, 24.597], [9.16, 1.651, 20.483], [7.788, 5.467, 22.79], [2.533, 4.353, 23.08], [4.288, 2.942, 22.594], [0.824, 1.523, 20.484], [10.536, 7.15, 14.937], [2.253, 9.736, 20.889], [3.329, 9.687, 17.832], [5.872, 0.175, 14.245], [7.281, 8.759, 16.98], [2.783, 7.409, 17.88], [2.382, 4.429, 16.216], [9.025, 7.544, 16.613], [10.267, 8.111, 13.054], [4.863, 4.344, 15.464], [2.95, 4.195, 12.642], [3.141, 2.08, 14.231], [2.015, 1.612, 16.673], [5.334, 8.888, 12.524], [5.934, 3.908, 20.953], [3.37, 5.769, 14.624], [7.273, 0.174, 15.937], [6.894, 1.893, 19.53], [6.753, 1.823, 17.265], [7.711, 8.421, 19.403], [0.56, 3.634, 17.024]]}, "notes_on_the_results": {"known_limit": "Where our DFT code holds a lanthanide's 4f shell in the core, it uses pslibrary's PAW files with an added f projector. That projector was set by agreement with VASP, so a repeat in VASP isn't wholly independent. "}, "run_times": ["melt and quench of 2 cells with the learned potential PET-MAD, 64 runs (166 atoms): 2,069 to 6,482 s each on 4 vCPUs (AMD EPYC, Intel Xeon).", "r²SCAN relaxation in our DFT code, 128 runs (166 atoms): 449 to 12,205 s each on 16 vCPUs (AMD EPYC, Intel Xeon).", "HSE06 single point in our DFT code, 3 runs (166 atoms): 586 to 864 s each on 16 vCPUs (AMD EPYC, Intel Xeon)."]}